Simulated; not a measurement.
{"series": "Mo adatoms on faces of Co", "what_changes": "the face", "about": "These values are gathered from the members' own records, and the series may have further members that aren't given here. A pair of members is compared in the methods that have both. The methods disagree on it if two put it in opposite orders, each by more than any stated margin, and it's otherwise too close to tell if one is within that margin. Signs are counted likewise. A percentage is null where the mean size is within the margin. Agreement between methods doesn't show that they're right.", "quantities": [{"quantity": "barrier for hopping, in the easiest direction, in eV", "methods_and_checks": ["Plane-wave PAW in the DFT code. Sites and paths were searched on a learned potential that was corrected to each member's first method, and were converged in every semilocal one, while any hybrid's values are single points. A barrier for hopping is the highest saddle on the lowest route that was found from the adatom's lowest site to a copy of it, less that site's energy. On flat faces, mostly of metals, r²SCAN+rVV10's barriers have a median error of 26% against 87 measurements, which misses our mark of 20%."], "members": [{"member": "Co(0001)", "note": "Its own record lists a doubt.", "RPBE": 0.306, "r²SCAN+rVV10": 0.231}, {"member": "Co(10-10)", "note": "Its own record lists a doubt.", "RPBE": 0.246, "r²SCAN+rVV10": 0.047}, {"member": "fcc Co(100)", "RPBE": 0.679, "r²SCAN+rVV10": 0.342}, {"member": "fcc Co(111)", "RPBE": 0.343, "r²SCAN+rVV10": 0.262}], "agreement": {"margin": 0.02, "r²SCAN+rVV10 against RPBE": {"on_each_member's_sign": {"agree": 4, "disagree": 0}, "on_each_pair's_order": {"agree": 6, "disagree": 0}, "mean_difference": -0.173, "mean_absolute_difference_as_percent_of_the_mean_size": 44.0, "mean_absolute_difference_in_changes_between_members_as_percent_of_their_mean_size": 67.7}}}, {"quantity": "adsorption energy, in eV", "methods_and_checks": ["Plane-wave PAW in the DFT code. Sites and paths were searched on a learned potential that was corrected to each member's first method, and were converged in every semilocal one, while any hybrid's values are single points. An adsorption energy is from the clean slab and the free atom, and is negative where the atom binds. Against 26 measured adsorption energies of metal atoms, nearly all on metals, r²SCAN+rVV10's median error is 26% (0.53 eV; always guessing the measured median gives 15%), and it binds too strongly in 21. That misses our mark of 10%."], "members": [{"member": "Co(0001)", "note": "Its own record lists a doubt.", "RPBE": -3.409, "r²SCAN+rVV10": -3.387}, {"member": "Co(10-10)", "note": "Its own record lists a doubt.", "RPBE": -3.822, "r²SCAN+rVV10": -3.614}, {"member": "fcc Co(100)", "RPBE": -3.62, "r²SCAN+rVV10": -2.984}, {"member": "fcc Co(111)", "RPBE": -3.524, "r²SCAN+rVV10": -3.59}], "agreement": {"margin": 0.02, "r²SCAN+rVV10 against RPBE": {"on_each_member's_sign": {"agree": 4, "disagree": 0}, "on_each_pair's_order": {"agree": 4, "disagree": 2}, "mean_difference": 0.2, "mean_absolute_difference_as_percent_of_the_mean_size": 6.5, "mean_absolute_difference_in_changes_between_members_as_percent_of_their_mean_size": 171.7}}}]}